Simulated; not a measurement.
{"formula": "AuCrS2", "space_group": "R-3m", "property": "electric field gradients and quadrupole couplings", "method": {"name": "r²SCAN", "program": "dft", "known_error": "These runs use the DFT code's usual PAW data, as the ground state did."}, "notes": ["The gradients are for atoms at rest. Vzz is the tensor's principal value of largest size. A coupling is the size of eQVzz/h, for the isotope's tabulated quadrupole moment Q (Stone, IAEA, INDC(NDS)-0833, 2021).", "Spin–orbit coupling is left out, which can move the gradients at and beside Au. In our tests it moved some heavy elements' by next to nothing, and Bi's in Bi₂Se₃ by over half.", "The gradients are those of the magnetic state, whose order, uneven filling of the orbitals or slight distortion can give a site a gradient or an asymmetry that the structure's symmetry forbids. Where it makes a site's atoms differ, the largest is given. An NQR line leaves out the hyperfine field of that order, which would split it.", "The remaining notes are on the crystal's structure and ground state.", "With spin–orbit coupling a gap in r²SCAN is usually too narrow, so it needn't be nearer the real one than the gap without.", "r²SCAN can choose the wrong magnetic order, or give one to a crystal that really has none."], "caution": "The crystal's structure or ground state is in some doubt; see the notes after the results.", "structure": {"cell": {"a": 3.539, "c": 21.336}, "sites": [["Au", "3a", 0, 0, 0], ["Cr", "3b", 0, 0, 0.5], ["S", "6c", 0, 0, 0.1077]], "relaxed_in": "r²SCAN", "starting_structure": "a measured one from the Crystallography Open Database"}, "values": {"sites": {"Au": {"Vzz_1e21_V_per_m2": -47.2, "asymmetry": 0.0, "Vzz_axis": "along c (towards a neighbouring S)", "isotope": "197Au", "quadrupole_coupling_size_MHz": 624, "highest_NQR_line_MHz": 312}, "Cr": {"Vzz_1e21_V_per_m2": 1.43, "asymmetry": 0.0, "isotope": "53Cr", "quadrupole_coupling_size_MHz": 5.19, "highest_NQR_line_MHz": 2.59}, "S": {"Vzz_1e21_V_per_m2": 5.8, "asymmetry": 0.0, "isotope": "33S", "quadrupole_coupling_size_MHz": 9.73, "highest_NQR_line_MHz": 4.86}}}, "ground_state": {"method": "r²SCAN", "program": "dft", "energy_above_hull_meV_per_atom": 0, "magnetic_order": "antiferromagnetic"}, "notes_on_the_results": {"notes": ["By Löwdin's projections in the DFT code, Au's d orbitals hold 9.68 electrons, and dxy + dx²−y² − (dxz + dyz)/2 − dz² is +0.25, with z along the axis of Vzz. These counts move charge from anions to cations, so they compare only between sites with like neighbours, and to about 0.03 electron. A positive imbalance makes Vzz more positive, but uneven p orbitals, which aren't counted, often outweigh it.", "The gradient at Au is less sure than the known error says. Those of linear gold(I) were 11 to 38% too small, and those of square-planar gold(III) up to 1.9 mm/s off, most of all where the measured one is near zero.", "The remaining notes are on the crystal's structure and ground state.", "Without a U, the gap in r²SCAN of a compound with moments on an open d shell can be several times too narrow."]}, "run_times": {"this_property": ["r²SCAN single point with electric field gradients (8 atoms, 800 k-points, spin-polarised): 1.8 min on 4 vCPUs (Intel Xeon).", "r²SCAN single point (8 atoms, 800 k-points, spin-polarised): 13 s on 16 vCPUs (AMD EPYC).", "Together these used 11 vCPU-minutes."]}}